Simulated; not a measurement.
{"formula": "RaPb2BrF5", "space_group": "P4/nmm", "property": "electric field gradients and quadrupole couplings", "method": {"name": "r²SCAN", "program": "dft", "known_error": "In our tests on 74 crystals, 83 quadrupole couplings of various elements lay typically 10% from the measured ones, and within 25% four times in five, though small ones can be far off."}, "notes": ["The gradients are for atoms at rest. Vzz is the tensor's principal value of largest size. A coupling is the size of eQVzz/h, for the isotope's tabulated quadrupole moment Q (Stone, IAEA, INDC(NDS)-0833, 2021). A site's number counts its element's sites in the structure's order.", "Spin–orbit coupling is left out, which can move the gradients at and beside Pb. In our tests it moved some heavy elements' by next to nothing, and Bi's in Bi₂Se₃ by over half.", "We haven't compared a gradient at Ra, Pb1 and Pb2 with measurement, so the known error doesn't cover it.", "The remaining notes are on the crystal's structure and ground state.", "Nearly all the compounds of Ra from which the hull is built are copies of like elements' compounds, so a missing competing phase is likelier than usual.", "Without spin–orbit coupling, the gap in r²SCAN of a halide of Tl or Pb is typically about 10% too narrow.", "With spin–orbit coupling a gap in r²SCAN is usually too narrow, so it needn't be nearer the real one than the gap without."], "structure": {"origin_choice": 2, "cell": {"a": 5.995, "c": 9.881}, "sites": [["Ra", "2a", 0.75, 0.25, 0], ["Pb", "2c", 0.25, 0.25, 0.2779], ["Pb", "2c", 0.25, 0.25, 0.6758], ["Br", "2b", 0.75, 0.25, 0.5], ["F", "2c", 0.25, 0.25, 0.0431], ["F", "8j", 0.0159, 0.0159, 0.8073]], "relaxed_in": "r²SCAN", "starting_structure": "a guess, made by putting other elements into another crystal's structure, with its cell estimated from like compounds, by learned potentials and a fit to DFT's volumes"}, "values": {"sites": {"Ra": {"Vzz_1e21_V_per_m2": -5.55, "asymmetry": 0.0}, "Pb1": {"Vzz_1e21_V_per_m2": -19.6, "asymmetry": 0.0}, "Pb2": {"Vzz_1e21_V_per_m2": -4.74, "asymmetry": 0.0}, "Br": {"Vzz_1e21_V_per_m2": -3.03, "asymmetry": 0.0, "Vzz_axis": "along c", "isotope": "79Br", "quadrupole_coupling_size_MHz": 22.6, "highest_NQR_line_MHz": 11.3}, "F1": {"Vzz_1e21_V_per_m2": 4.39, "asymmetry": 0.0}, "F2": {"Vzz_1e21_V_per_m2": 4.07, "asymmetry": 0.55}}}, "ground_state": {"method": "r²SCAN", "program": "dft", "energy_above_hull_meV_per_atom": 0, "magnetic_order": "none"}, "notes_on_the_results": {"notes": ["By Löwdin's projections, Br's p orbital along the axis of Vzz holds 1.85 electrons, and the two across it 1.83 each on average. These counts move charge from anions to cations, so they compare only between sites with like neighbours, and to about 0.03 electron. In our tests an imbalance of under 0.2 electron followed the gradient poorly."]}, "run_times": {"this_property": ["r²SCAN single point with electric field gradients (18 atoms, 128 k-points): 29 s on 4 vCPUs (Intel Xeon).", "r²SCAN single point (18 atoms, 128 k-points): 44 s on 4 vCPUs (Intel Xeon).", "Together these used 4.9 vCPU-minutes."]}}